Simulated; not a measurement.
{"formula": "Cs2GeF6", "space_group": "Fm-3m", "property": "effective masses", "method": {"name": "r²SCAN without spin–orbit coupling or phonons, as the bare bands' conductivity masses, averaged over each edge's carriers at 300 K", "program": "The DFT code and BoltzTraP2 26.3.1", "known_error": "We have no test on bands as narrow as its holes', whose masses depend strongly on the functional, and whose real carriers often hop as small polarons, while in our tests the electrons' masses of 12 semiconductors were 8% off HSE06's."}, "notes": ["The distance to the next band is the least at one k-point, among the states within 0.1 eV of the edge.", "Values are capped at 50 mₑ. A heavier mass is only rough, and the interpolation's noise can make it far too light.", "The remaining notes are on the crystal's structure and ground state.", "The gap of a halide in r²SCAN is typically 25 to 35% too narrow, by our tests."], "caution": "Some of these results are doubtful; see the notes after them.", "values": {"electron_mass_mₑ": 0.61, "electron_density_of_states_mass_mₑ": 0.6, "effective_density_of_conduction_states_at_300_K_per_cm3": 1.2e+19, "conduction_bottom_at": "Γ", "distance_to_the_next_conduction_band_eV": 2.19, "hole_mass_mₑ": "over 50", "hole_density_of_states_mass_mₑ": "over 50", "valence_top_at": "Γ", "distance_to_the_next_valence_band_eV": 0.0}, "structure": {"cell": {"a": 8.977}, "sites": [["Cs", "8c", 0.25, 0.25, 0.25], ["Ge", "4a", 0, 0, 0], ["F", "24e", 0.2013, 0, 0]], "relaxed_in": "r²SCAN", "starting_structure": "a measured one from the Crystallography Open Database"}, "ground_state": {"method": "r²SCAN", "program": "dft", "energy_above_hull_meV_per_atom": 0, "magnetic_order": "none"}, "notes_on_the_results": {"notes": ["Holes, whose edge lies at Γ: 90 mₑ in all directions. Their density-of-states mass, with all bands and valleys, is 63 mₑ. Three bands meet at the edge.", "A check of the slopes at some points suggests that the interpolation makes the holes about 14% too heavy."]}, "run_times": {"this_property": ["r²SCAN single point with band energies, 3 runs (9 atoms, 4×4×4 k-mesh): from 6 s (bands at 20 k-points) to 8 s (bands at 42 k-points) on 4 vCPUs (AMD EPYC), summing to 20 s.", "r²SCAN single point with band energies, 2 runs (9 atoms, 4×4×4 k-mesh, bands at 320 k-points): 6 to 9 s each on 16 vCPUs (AMD EPYC).", "BoltzTraP2, band interpolation and Boltzmann transport (9 atoms, 7 bands, 58 irreducible k-points): 5 s on 4 vCPUs (AMD EPYC).", "Together these used 5.7 vCPU-minutes."]}}